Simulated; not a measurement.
{"formula": "Rb2Cu3ZnF12", "space_group": "R-3m", "property": "magnetocrystalline anisotropy and orbital moments", "method": {"name": "r²SCAN with spin–orbit coupling, by second variation with a local stand-in for r²SCAN's exchange–correlation kernel in the spins' response", "program": "dft", "known_error": "On 20 ferromagnetic metals in our tests, given their measured structures and orders, it had the measured easy direction for 15 and the anisotropy constant within a factor of two for 10, but another order can reverse its sign."}, "notes": ["These values belong to the calculated collinear order, which may well not be the real one, and another order would have others.", "The finest k-mesh has 1,296 points, with 146 empty bands and a smearing of 0.1 eV.", "An element's sites are numbered as they come in the structure.", "The remaining notes are on the crystal's structure and ground state.", "Without a U, r²SCAN can turn an insulating oxide or halide with moments into a metal.", "r²SCAN can give a metal moments that are too large, or that the real one lacks, and can choose the wrong order."], "caution": "The crystal's structure or ground state is in some doubt; see the notes after the results.", "values": {"anisotropy_constant_MJ_per_m3": null}, "structure": {"cell": {"a": 7.217, "c": 17.346}, "sites": [["Rb", "6c", 0, 0, 0.3752], ["Cu", "9d", 0.5, 0, 0.5], ["Zn", "3a", 0, 0, 0], ["F", "18h", 0.1298, 0.8702, 0.1863], ["F", "18h", 0.1369, 0.8631, 0.9395]], "relaxed_in": "r²SCAN", "starting_structure": "a calculated one from the Alexandria database"}, "ground_state": {"method": "r²SCAN", "program": "dft", "energy_above_hull_meV_per_atom": 0, "magnetic_order": "ferrimagnetic", "kind_of_order_is_decided_in_this_method": false}, "notes_on_the_results": {"notes": ["None of the figures below is given as a value, since it is an oxide or a halide that comes out as a metal, which is often false and then spoils the anisotropy.", "Spin–orbit coupling is added to the collinear state by second variation. In r²SCAN the spin moments within atomic spheres are Cu 1.05 and −1.05; F1 0.14 and 0.01; F2 0.10 and −0.09 μB. The net spin moment gives μ₀M = 0.07 T.", "The easiest direction comes out as [1 −1 −0.01]. Spins along [110] cost 0.125 meV per magnetic atom more, and along [0.03 −0.03 1], the hardest, 0.128. The barrier between the first two is K = 0.230 MJ/m³, to within about 0.013 from the k-points and their smearing. The order has less symmetry than the crystal, and these directions are for one of its domains.", "Orbital moments within atomic spheres, in second variation, with the spins along [1 −1 −0.01] and then along [110], and positive where parallel to the atom's spin: Cu 0.069 and 0.075; F1 −0.002 and 0.000 μB.", "In the calculated order, spins are opposed in 2/3 of the Cu–Cu pairs at 3.61 Å. The real crystal's pattern can be another.", "The remaining notes are on the crystal's structure and ground state.", "The magnetic order is undecided, since the lowest states are too close to rank with confidence.", "In its magnetic order, a distortion strains the crystal by up to 1.0% and shifts atoms by up to 0.02 Å, which is averaged out in the structure that is given.", "The ground state's Fermi level lies about 0.4 eV above a gap of about 0.4 eV, with 1 electron between them for every 18 atoms."]}, "run_times": {"this_property": ["r²SCAN single point with force-theorem magnetic anisotropy, 2 runs (18 atoms, 162 k-points, spin-polarised): 2.3 min and 7.9 min (1,296-point k-mesh for the non-self-consistent bands) on 16 vCPUs (Intel Xeon).", "pymatgen, Ewald sums of magnetic dipoles: 1 s on 4 vCPUs (AMD EPYC).", "Together these used 2.7 vCPU-hours."]}}